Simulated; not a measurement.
{"formula": "Na3BiO3", "space_group": "I-43m", "property": "electronic permittivity and Born charges", "method": {"name": "HSE06 perturbation theory, with the ions held, on the structure from r²SCAN", "program": "dft", "known_error": "In our tests of HSE06 on 19 crystals without moments, the electronic permittivity was typically 2% from the measured one, and at worst 35% too low."}, "notes": ["The indices and the reflectance, at normal incidence, hold well below the gap and above the vibrations, and the polarisability is by Clausius and Mossotti's relation.", "Tensors have x along a and y in the plane of a and b, and a Born tensor is that of the atom at its site's listed position, with a row for each direction of the field.", "The structure's stability wasn't tested in HSE06.", "The values leave out spin–orbit coupling.", "The remaining notes are on the crystal's structure and ground state.", "With spin–orbit coupling a gap in r²SCAN is usually too narrow, so it needn't be nearer the real one than the gap without."], "caution": "The crystal's structure or ground state is in some doubt; see the notes after the results.", "structure": {"cell": {"a": 9.606}, "sites": [["Na", "24g", 0.1229, 0.1229, 0.4021], ["Bi", "8c", 0.3575, 0.3575, 0.3575], ["O", "24g", 0.1289, 0.1289, 0.6436]], "relaxed_in": "r²SCAN", "starting_structure": "a calculated one from the Materials Project"}, "values": {"electronic_permittivity": 3.19, "refractive_index": 1.79, "principal_refractive_indices": [1.787, 1.787, 1.787], "birefringence": 0.0, "reflectance_below_the_gap": 0.08, "electronic_polarisability_Å3_per_formula_unit": 11.2, "electronic_permittivity_tensor": [[3.19, 0, 0], [0, 3.19, 0], [0, 0, 3.19]], "born_charges_e": [{"site": "Na", "mean": 1.09, "tensor": [[1.05, 0.15, 0.04], [0.15, 1.05, 0.04], [0.15, 0.15, 1.17]]}, {"site": "Bi", "mean": 2.09, "tensor": [[2.09, -0.06, -0.06], [-0.06, 2.09, -0.06], [-0.06, -0.06, 2.09]]}, {"site": "O", "mean": -1.79, "tensor": [[-1.29, -0.03, -0.08], [-0.03, -1.29, -0.08], [0.02, 0.02, -2.78]]}]}, "ground_state": {"method": "r²SCAN", "program": "dft", "energy_above_hull_meV_per_atom": 0, "magnetic_order": "none"}, "notes_on_the_results": {"notes": ["The remaining notes are on the crystal's structure and ground state.", "Learned potentials relaxed some other structures of this formula and put them higher, and DFT didn't calculate them, so one may still be lower.", "Without spin–orbit coupling, a wide gap in r²SCAN of an oxide of Bi is typically within about 10% of the measured edge of absorption."]}, "run_times": {"this_property": ["HSE06 single point (28 atoms, 2×2×2 k-mesh): 22 s on 16 vCPUs (Intel Xeon).", "HSE06 DFPT permittivity and Born charges with their ground state (28 atoms, 2×2×2 k-mesh, further k-points of its own for the field's response): 62 s on 16 vCPUs (Intel Xeon).", "Together these used 22 vCPU-minutes."]}}